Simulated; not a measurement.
{"material": "amorphous W₅₂Ni₃₇Al₁₁", "nominal_atomic_percent": {"Al": 11.0, "Ni": 37.0, "W": 52.0}, "how_its_cells_were_made": "The learned potential PET-MAD-S 1.6 cooled 6 melts of about 100 atoms (starting temperature 2700 to 3100 K) at 30 to 34 K/ps, with its pressure corrected to DFT's, to 45% of their starting temperature, and then to 300 K in a few ps. VASP, in r²SCAN at one k-point, without spin, then relaxed each glass's atoms and volume at 0 K. So fast a quench leaves more disorder than a real glass has, and the composition may really crystallise or unmix.", "cell": "Number 4 of 5. One cell's values scatter about the glass's.", "atoms_in_the_cell": {"Al": 10, "Ni": 36, "W": 51}, "structure": {"method": "A learned potential's quench, relaxed in r²SCAN by VASP.", "cubic_cell_side_angstrom": 11.061, "positions_angstrom": {"Al": [[4.17, 8.03, 5.94], [7.31, 9.22, 5.73], [1.18, 10.91, 7.2], [5.67, 1.09, 0.88], [5.33, 10.71, 5.11], [4.36, 6.93, 3.51], [1.23, 4.39, 6.83], [5.66, 5.36, 9.43], [9.51, 4.99, 0.76], [1.42, 5.95, 8.65]], "Ni": [[1.55, 10.6, 2.78], [8.42, 7.26, 0.83], [2.05, 9.12, 5.92], [8.09, 6.39, 9.58], [10.23, 6.69, 7.75], [2.06, 6.97, 3.87], [4.31, 0.57, 9.74], [6.56, 10.64, 7.43], [3.78, 6.71, 9.11], [5.11, 4.24, 5.45], [4.62, 8.68, 1.52], [0.51, 5.12, 10.74], [0.34, 11.04, 4.99], [8.57, 0.1, 8.97], [10.18, 2.92, 10.78], [10.71, 9.88, 8.91], [9.8, 2.04, 2.01], [1.22, 3.51, 9.05], [5.84, 4.86, 3.12], [6.15, 3.83, 7.67], [10.73, 9.07, 6.64], [2.24, 8.37, 1.95], [10.61, 6.32, 3.67], [7.32, 0.91, 5.55], [1.98, 10.97, 9.5], [9.17, 10.24, 4.65], [6.39, 7.18, 2.25], [5.85, 8.82, 3.85], [4.65, 2.98, 9.51], [3.39, 9.25, 3.84], [1.59, 5.84, 1.87], [2.96, 4.7, 10.33], [5.22, 6.08, 7.02], [4.92, 10.85, 2.77], [9.91, 3.99, 3.18], [3.11, 5.64, 5.6]], "W": [[1.66, 8.53, 8.41], [9.12, 9.57, 10.89], [0.85, 6.86, 5.95], [9.96, 10.55, 2.18], [8.35, 1.14, 0.21], [8.46, 8.37, 3.2], [2.66, 2.15, 10.74], [4.18, 6.18, 0.94], [6.85, 5.3, 0.73], [7.5, 3.56, 4.9], [8.44, 2.55, 7.31], [6.56, 1.54, 9.08], [9.77, 4.79, 5.72], [6.19, 7.73, 10.69], [7.48, 3.07, 1.94], [0.59, 0.97, 0.73], [2.74, 1.86, 7.85], [1.95, 7.14, 10.87], [0.02, 2.24, 6.66], [9.94, 4.36, 8.66], [6.69, 6.52, 5.0], [9.49, 1.83, 4.5], [5.17, 1.83, 6.67], [6.43, 10.18, 9.99], [6.99, 9.65, 1.46], [3.81, 9.07, 9.9], [7.77, 3.63, 9.93], [7.83, 5.56, 7.27], [4.8, 3.62, 0.9], [2.85, 0.4, 4.98], [3.4, 4.36, 3.18], [7.58, 0.63, 3.06], [10.38, 7.32, 10.1], [2.96, 2.92, 5.39], [10.81, 7.67, 1.66], [3.19, 1.8, 2.32], [5.43, 2.25, 3.72], [0.92, 1.92, 3.53], [8.28, 5.73, 3.09], [0.96, 3.53, 1.46], [0.86, 9.54, 0.14], [5.91, 8.13, 8.08], [1.03, 4.47, 4.31], [3.67, 4.37, 7.79], [9.19, 7.42, 5.57], [0.23, 8.79, 4.03], [10.95, 1.33, 9.1], [3.22, 10.62, 0.86], [9.46, 0.14, 6.82], [8.49, 8.65, 8.17], [3.89, 10.38, 7.52]]}}, "density": {"method": "The volume that VASP's r²SCAN gave after the learned potential's quench.", "known_error": "Against 31 measured amorphous metals it was 3% high on average, and its root-mean-square error in a change was 9%.", "g_per_cm3": 14.4}, "resistivity": {"method": "Calculated by the Kubo–Greenwood formula, in r²SCAN without spin, by our plane-wave PAW DFT code, at 500 eV on a shifted 3×3×3 mesh. The formula's delta function is broadened to a half-width of 0.1 eV at 1/e of its height. The conductivity is averaged over the axes. The structure is VASP's relaxed one, with no thermal motion, so the temperature enters only by the Fermi function. Spin–orbit coupling, localisation beyond the cell, and a real sample's impurities, voids and surfaces are left out.", "known_error": "It narrowly missed our bar on 93 measured amorphous metals with under 40% of Mn, Fe and Co. It was about 10% low on average, and the root-mean-square error of the logarithm was 26% (32% among films), against 53% for one constant. By a split made afterwards, the 71 that are based on transition metals give 21% against 28%, with 83% of clearly different pairs in the right order, where our bar is 85%. All ten that measure over 300 µΩ cm came out at 0.4 to 0.7 of that. Only one of the 93 held nitrogen, and none was a boride or phosphide of an early transition metal.", "cautions": ["Some of these results are doubtful; see the notes after them."], "at_300_k_microohm_cm": 159.0, "at_other_broadenings_microohm_cm": {"0.05 eV": 167.0, "0.2 eV": 155.0, "0.4 eV": 148.0}, "notes_on_the_results": {"cautions": ["In this cell, the program found no broadening at which the conductivity is level at 300 K.", "Among the checked alloys that were calculated at 100 to 200 µΩ cm, one constant did as well as this method (22%), so a small difference from another such alloy may not be real."]}}, "density_of_states": {"method": "Our sums over the same levels, in r²SCAN without spin, by our plane-wave PAW DFT code, each broadened by exp(−x²/s²) with s = 0.15 eV, and counting both spins.", "known_error": "It wasn't checked against measurements. A measured Sommerfeld coefficient is larger than the bare one, by the electrons' coupling to vibrations and spins.", "at_the_fermi_level_per_ev_and_atom": 0.7}, "run_times": ["r²SCAN ground state and Kubo–Greenwood sums in our DFT code (97 atoms): 245 s on 16 vCPUs (AMD EPYC)."]}